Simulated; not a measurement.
{"formula": "K2CuNbS4", "space_group": "Fddd", "property": "relaxed structure and ground state", "method": {"name": "PBE", "program": "VASP 6.6.1", "in_general": "The crystal is relaxed with density functional theory in VASP, a plane-wave PAW code, using PBE, a GGA functional, with spin. DFT starts from a learned potential's guess (PET-MAD or PET-OMat) where that lies near the starting structure, and from the starting structure too where the guess goes far. A few collinear magnetic orders are tried wherever a moment survives, and the relaxation keeps the starting symmetry unless such an order lowers it. All this is at 0 K, for perfectly ordered crystals, without zero-point energy, spin–orbit coupling, a Hubbard U or long-range dispersion forces. VASP gives the energies, forces and stresses, and our own optimiser moves the atoms and the cell, with the stress corrected for the finite cutoff."}, "structure": {"origin_choice": 2, "cell": {"a": 5.576, "b": 13.399, "c": 23.555}, "sites": [["K", "16g", 0.125, 0.125, 0.4467], ["Cu", "8a", 0.125, 0.125, 0.125], ["Nb", "8b", 0.125, 0.125, 0.625], ["S", "32h", 0.118, 0.2759, 0.93]], "relaxed_in": "PBE", "starting_structure": "a measured one from the Crystallography Open Database", "before_relaxation": {"space_group": "Fddd", "origin_choice": 2, "cell": {"a": 5.585, "b": 13.132, "c": 23.126}, "sites": [["K", "16g", 0.125, 0.125, 0.4465], ["Cu", "8a", 0.125, 0.125, 0.125], ["Nb", "8b", 0.125, 0.125, 0.625], ["S", "32h", 0.1139, 0.274, 0.931]]}}, "values": {"volume_Å3_per_atom": 27.5, "density_g_per_cm3": 2.74, "formation_energy_eV_per_atom": -1.076, "band_gap_eV": 1.98, "least_direct_gap_eV": 2.17, "magnetic_order": "none"}, "measured": ["Measured at an unlisted temperature: a = 5.585 Å, b = 13.132 Å and c = 23.126 Å (Zeitschrift für Kristallographie 211, 931, 1996; COD 8103944). The relaxed volume is 3.8% larger. In the measured cell, the relaxed fractional coordinates put every atom within 0.05 Å of its measured place."], "notes_on_the_results": {"notes": ["Relaxed K₂CuNbS₄: space group Fddd, 16 atoms in the primitive cell, 27.50 Å³ per atom, 2.74 g/cm³", "Neighbours: K has 8 S at 3.44 to 3.60 Å. Cu has 4 S at 2.34 Å and 2 Nb at 2.79 Å [CuS₄ tetrahedron, angles 105 to 113°]. Nb has 4 S at 2.30 Å and 2 Cu at 2.79 Å [NbS₄ tetrahedron]. S has 1 Nb at 2.30 Å, 1 Cu at 2.34 Å (Nb–S–Cu 74°) and 4 K at 3.44 to 3.60 Å.", "Formation energy: −1.076 eV per atom, from bcc K (space group Im-3m), fcc Cu (space group Fm-3m), bcc Nb (space group Im-3m) and orthorhombic S₈ (space group Fddd).", "Magnetism: no moments survive from a start with parallel spins.", "Band gap (PBE): 1.98 eV, indirect, from a point near k = (0.48, 0, 0) to the zone-boundary point k = (0, 0, 1). The least direct gap is 2.17 eV, at a point near k = (0.46, 0, 0). Here k is in the reciprocal axes of the conventional cell."]}, "run_times": {"this_calculation": ["VASP, PBE single point, 2 runs (16 atoms): 40 s (15 k-points, spin-polarised, light settings) and 1.8 min (48 k-points) on 32 vCPUs.", "The learned potential PET-OMat, finite-difference Hessian to precondition DFT's relaxation (16 atoms): 11 s on 4 vCPUs (Intel Xeon).", "VASP, PBE relaxation (16 atoms, 15 k-points, 3 steps): 66 s on 32 vCPUs (Intel Xeon).", "VASP, PBE single point with band energies (16 atoms, 20 k-points, bands at 88 k-points): 2.5 min on 32 vCPUs (AMD EPYC).", "Together these used 3.2 vCPU-hours."]}}